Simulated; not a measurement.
{"formula": "Sr3Sc2Bi4", "space_group": "C2/m", "property": "effective masses", "method": {"name": "r²SCAN+rVV10 without spin–orbit coupling or phonons, as the bare bands' conductivity masses, averaged over each edge's carriers at 300 K", "program": "The DFT code and BoltzTraP2 26.3.1", "known_error": "Without spin–orbit coupling, masses in compounds of Tl, Pb, Bi, Po or At can be far off, and in our tests on two lead chalcogenides were about four times the measured ones or more."}, "notes": ["A carrier's mass is the harmonic mean over directions.", "The distance to the next band is the least at one k-point, among the states within 0.1 eV of the edge.", "Spin–orbit coupling on its heavy atoms can change the masses markedly.", "Coordinates of k are in the reciprocal axes of the conventional cell.", "The remaining notes are on the crystal's structure and ground state.", "The ground state's two gaps alone don't show whether spin–orbit coupling has inverted the bands.", "Without spin–orbit coupling, the gap in r²SCAN+rVV10 of a compound of Pb, Bi or Po can be far wider than the real one, as it is in PbTe and Bi₂Te₃.", "With spin–orbit coupling a gap in r²SCAN+rVV10 is usually too narrow, unless the bands are inverted, so it needn't be nearer the real one than the gap without."], "structure": {"cell": {"a": 15.142, "b": 4.785, "c": 10.553, "beta": 124.25}, "sites": [["Sr", "2a", 0, 0, 0], ["Sr", "4i", 0.3657, 0, 0.2636], ["Sc", "4i", 0.3212, 0, 0.6505], ["Bi", "4i", 0.0877, 0, 0.4037], ["Bi", "4i", 0.3224, 0, 0.916]], "relaxed_in": "r²SCAN+rVV10", "starting_structure": "a calculated one from the Alexandria database"}, "values": {"electron_mass_mₑ": 2.7, "electron_masses_by_direction_mₑ": {"along b": 1.7, "at 7° from the normal to the ab plane": 2.7, "at 7° from a": 6.9}, "electron_density_of_states_mass_mₑ": 5.0, "effective_density_of_conduction_states_at_300_K_per_cm3": 2.8e+20, "conduction_bottom_at": "near k = (0.3, 0.36, 0.35)", "distance_to_the_next_conduction_band_eV": 0.13, "hole_mass_mₑ": 1.4, "hole_masses_by_direction_mₑ": {"along b": 0.88, "normal to the bc plane": 1.5, "along c": 2.6}, "hole_density_of_states_mass_mₑ": 2.4, "effective_density_of_valence_states_at_300_K_per_cm3": 9.6e+19, "valence_top_at": "zone-boundary point k = (0, 0, 0.5)", "distance_to_the_next_valence_band_eV": 0.0}, "ground_state": {"method": "r²SCAN+rVV10", "program": "dft", "energy_above_hull_meV_per_atom": 75, "magnetic_order": "none"}, "run_times": {"this_property": ["r²SCAN+rVV10 single point with band energies, 6 runs (9 atoms, 81 k-points): from 7 s (bands at 58 k-points) to 20 s (bands at 320 k-points) on 16 vCPUs (AMD EPYC), summing to 84 s.", "r²SCAN+rVV10 single point with band energies (9 atoms, 81 k-points, bands at 1 k-point): 11 s on 4 vCPUs (AMD EPYC).", "BoltzTraP2, band interpolation and Boltzmann transport (9 atoms, 6 bands, 699 irreducible k-points): 36 s on 4 vCPUs (AMD EPYC).", "Together these used 26 vCPU-minutes."]}}